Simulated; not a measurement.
{"material": "amorphous SiO₂/largely crystalline HfO₂ with an oxide layer of 50% Eu and 50% Lu, at 10.9×10¹⁴ cations/cm²", "family": "thinner and thicker dipole layers between amorphous silica and largely crystalline hafnia", "design": {"dopant": "Eu", "codopant": "Lu", "share": 50, "cations": 12}, "added_cations_1e14_per_cm2": {"Eu": 5.44, "Lu": 5.44}, "method": "Learned potentials made this structure. NEP89 quenched the two films, and PET-MAD relaxed them, and then, with every mass set to 25 u, melted the middle of the stack at 5000 K, held it at 3200 K for 4.5 ps, cooled it to 1400 K in 9 ps and then to 100 K, and relaxed it. r²SCAN in VASP at 420 eV (PAW, Γ point, dipole correction) then relaxed it for up to 12 steps, towards 0.12 eV/Å. Atoms tagged 0 stayed where the potentials put them, and those tagged 2 moved as one body. A threshold shift is the vacuum step of a blank, which is the same stack with a layer of HfO₂, less this stack's. The learned potential is poor for open 4f shells, so it melted Y in place of Eu, and only the DFT relaxation tells the two apart. There Eu is trivalent, with its 4f electrons held in the core, so their levels are left out of the gap. Our DFT code has no PAW file of Eu, Gd or Yb with 4f in the core, so VASP calculated these cells. The undoped ones are our DFT code's. The blank's layer has as many cations as this one. What HSE06 adds to the blank is taken from a blank with eight. No cell was tested for whether bonds still join the silica to the hafnia.", "check_against_measurements": "At this dose the method failed its check. With La, Al and Y, mean shifts from the blank were 0.37 V off, where predicting no shift gives 0.29, though the three came out in the measured order. From the stack with no layer, which wasn't the check's zero, they were 0.20 V off. The measured values were interpolated or scaled from other doses, and the other elements and quantities are unchecked at this one. No measured shift was compared for Eu. No measured shift was compared for Lu.", "limits": "There is no silicon channel, gate metal or fixed charge, and the layer was put at the interface by hand. The potentials have no explicit long-range electrostatics. PET-MAD's energies favour large dipoles more than r²SCAN's do, so it probably exaggerates differences between layers. The slab's free faces can set its gap. The melt's height is fixed by an assumed volume for each oxide, which the added thickness mostly repeats.", "note": "This is one small glass. Its step scatters from glass to glass by 0.6 to 1.2 V, depending on the layer, so only the mean of many is a prediction. A state's shares are of its weight inside VASP's PAW spheres, and another division would give other shares.", "zero_of_the_shifts": "The blank only adds HfO₂ to HfO₂, which should shift nothing, yet its vacuum step lies 0.41 ± 0.05 V from that of the stack with no layer, for an unknown cause. So the zero of these shifts is unsure by about that much, and those from the blank were mostly more negative than the measured ones.", "threshold_shift_of_all_cells_V": {"mean": -0.545, "standard_error": 0.083, "cells": 128, "mean_from_the_stack_with_no_layer": -0.135}, "r2SCAN": {"vacuum_step_hafnia_less_silica_eV": -1.275, "slab_gap_eV": 3.894, "highest_filled_state_shares": {"O": 0.82, "Si": 0.0, "Hf": 0.06, "Lu": 0.07, "Eu": 0.05}, "lowest_empty_state_shares": {"O": 0.14, "Si": 0.0, "Hf": 0.86, "Lu": 0.0, "Eu": 0.0}, "threshold_shift_V": -0.701, "largest_force_left_eV_per_angstrom": 0.367, "dopants": {"Eu": {"effective_coordination_number": 5.41, "oxygen_bond_angstrom": 2.302, "share_of_its_oxygens_on_Si": 0.33, "share_of_its_oxygens_on_Hf": 0.7}, "Lu": {"effective_coordination_number": 4.86, "oxygen_bond_angstrom": 2.168, "share_of_its_oxygens_on_Si": 0.43, "share_of_its_oxygens_on_Hf": 0.33}}, "Si_O_Si_bridges": 41, "oxygens_on_one_Si": 14, "O_O_bonds": 0}, "structure_from_the_learned_potentials": {"cell_angstrom": [10.5, 10.5, 31.0], "elements": "O O Si O Si O O O O O Si Si O O O O O O O Si O O Si O O O O O Si O O O O Si O Si O Si O O Si O O O Si O O O Si O Si Si Si Si Si O O O O O O O O O Si Si Si Si O Si O Si Hf O O O Hf Hf O O O O O O Hf Hf O O O O O O O O O O O O O O O Hf Hf O O Hf Hf O O Hf Hf O O O Hf O O Hf Hf Hf O Hf O O O O O Hf O O Hf Hf O Hf O O O O Hf Hf O O Hf Hf O Lu O O O Lu O Eu Lu Eu Eu Lu O O O Lu O O O O Eu O O O O O O Eu Lu Eu", "tags": "000100110111100000111011001101010000010101100100101111111100111110000000112212212121222121111221222222112111122221221122112121122211211112121112111111111111111111111111111111", "positions_angstrom": [[3.497, 2.172, 6.494], [4.709, 10.22, 8.821], [0.591, 2.062, 8.856], [7.435, 2.578, 9.513], [2.102, 1.363, 6.504], [1.678, 7.81, 5.396], [8.954, 7.177, 12.747], [3.919, 5.854, 10.706], [9.574, 1.588, 8.512], [8.435, 0.532, 10.806], [6.066, 3.399, 9.396], [9.935, 6.546, 16.367], [5.531, 3.811, 10.839], [1.025, 2.388, 5.839], [9.637, 4.157, 6.587], [4.038, 8.484, 6.048], [7.383, 0.137, 8.463], [5.687, 0.768, 6.654], [4.565, 8.544, 10.841], [4.221, 4.464, 11.537], [9.292, 7.846, 15.704], [10.448, 8.305, 9.129], [4.593, 10.178, 10.442], [9.064, 5.867, 17.562], [1.365, 6.654, 7.777], [8.922, 6.267, 8.208], [10.259, 6.293, 10.674], [2.29, 7.773, 10.052], [2.509, 8.99, 6.154], [5.859, 0.335, 11.225], [2.26, 10.498, 5.629], [0.112, 10.336, 14.437], [4.19, 7.248, 8.425], [8.236, 1.189, 9.331], [9.948, 6.637, 5.861], [6.011, 10.142, 7.795], [7.526, 5.428, 6.167], [3.837, 7.3, 10.013], [5.747, 3.474, 6.569], [8.066, 7.602, 10.249], [4.978, 2.168, 7.109], [6.153, 7.812, 18.414], [8.194, 2.352, 18.57], [4.911, 2.234, 8.752], [9.001, 5.64, 6.716], [6.356, 6.689, 12.232], [5.216, 6.1, 6.529], [1.629, 1.094, 8.053], [10.499, 6.756, 12.234], [0.963, 3.523, 8.216], [7.628, 7.482, 11.804], [9.423, 7.087, 9.51], [10.124, 4.39, 13.997], [2.358, 1.726, 11.341], [5.471, 8.58, 17.114], [4.278, 4.703, 13.098], [4.175, 9.812, 13.648], [0.774, 8.099, 12.618], [6.573, 4.87, 8.622], [2.074, 9.091, 7.707], [0.482, 5.432, 13.034], [3.258, 0.522, 10.71], [1.008, 1.93, 10.422], [2.154, 1.291, 12.87], [7.316, 0.147, 11.939], [6.244, 4.941, 7.015], [4.938, 7.596, 7.057], [1.471, 7.997, 8.702], [6.199, 8.6, 7.329], [1.042, 6.544, 6.178], [1.518, 5.007, 5.894], [0.704, 3.779, 6.614], [2.771, 9.025, 21.363], [10.096, 2.346, 20.696], [6.234, 6.595, 23.788], [9.734, 4.072, 23.599], [6.19, 4.39, 21.466], [7.983, 5.48, 24.081], [7.979, 9.359, 25.534], [1.03, 7.808, 21.776], [6.233, 4.071, 23.597], [10.136, 7.828, 19.601], [2.733, 6.594, 23.79], [1.0, 4.958, 21.9], [4.483, 5.481, 24.08], [0.982, 0.232, 24.066], [7.986, 6.92, 25.601], [9.788, 5.218, 19.956], [9.732, 1.352, 23.78], [2.306, 9.86, 15.875], [7.957, 5.374, 21.969], [2.406, 2.413, 20.305], [4.43, 5.304, 22.025], [4.48, 9.36, 25.538], [4.483, 6.919, 25.604], [0.869, 0.537, 17.983], [6.23, 9.323, 23.585], [4.481, 4.106, 25.55], [9.733, 6.598, 23.779], [4.481, 1.664, 25.595], [9.733, 9.326, 23.583], [6.234, 8.07, 25.171], [4.352, 6.701, 19.205], [4.49, 7.981, 20.927], [2.733, 9.321, 23.584], [9.518, 4.062, 21.518], [0.922, 1.026, 19.918], [7.262, 3.684, 16.495], [7.687, 2.971, 21.339], [0.982, 5.48, 24.079], [9.733, 8.068, 25.166], [0.984, 4.106, 25.551], [0.982, 1.664, 25.597], [6.039, 5.546, 19.824], [2.733, 8.069, 25.171], [2.732, 1.347, 23.779], [7.99, 8.053, 21.076], [4.294, 1.303, 20.115], [9.733, 2.814, 25.179], [6.232, 2.813, 25.177], [2.847, 2.064, 15.748], [9.134, 3.605, 17.254], [7.981, 4.106, 25.553], [9.142, 2.061, 15.922], [2.731, 4.07, 23.595], [3.08, 7.405, 14.366], [2.411, 7.721, 19.557], [4.481, 0.231, 24.065], [0.978, 6.919, 25.601], [6.232, 1.347, 23.783], [8.179, 1.322, 20.317], [2.92, 4.029, 21.47], [7.982, 1.664, 25.599], [2.863, 6.542, 16.097], [1.038, 10.422, 21.725], [4.737, 2.91, 21.242], [2.737, 5.244, 19.906], [0.981, 9.359, 25.537], [0.964, 6.454, 20.293], [7.982, 0.234, 24.066], [4.304, 0.016, 21.867], [8.09, 0.043, 21.963], [9.733, 9.024, 21.352], [2.732, 2.813, 25.175], [6.259, 0.619, 19.906], [9.054, 9.14, 14.105], [5.493, 10.204, 17.166], [2.526, 4.732, 15.602], [5.766, 1.811, 15.356], [0.7, 1.368, 15.879], [10.013, 5.17, 15.466], [6.224, 9.268, 21.363], [7.586, 2.6, 14.559], [1.774, 9.1, 17.829], [2.704, 3.342, 13.942], [6.329, 1.942, 17.39], [0.577, 3.121, 14.256], [5.831, 8.085, 15.618], [3.903, 5.547, 17.6], [4.24, 0.395, 15.46], [3.878, 8.078, 17.436], [3.049, 3.25, 11.399], [7.395, 9.04, 12.368], [1.008, 6.998, 16.842], [5.034, 7.839, 13.592], [7.714, 0.738, 13.365], [8.663, 4.048, 13.495], [0.633, 3.201, 17.495], [4.472, 2.274, 18.355], [9.61, 10.424, 19.89], [2.786, 10.332, 19.718], [2.788, 3.546, 17.485], [2.004, 9.482, 13.733], [8.073, 6.676, 19.383]]}, "structure_after_r2SCAN": {"cell_angstrom": [10.5, 10.5, 31.0], "elements": "O O Si O Si O O O O O Si Si O O O O O O O Si O O Si O O O O O Si O O O O Si O Si O Si O O Si O O O Si O O O Si O Si Si Si Si Si O O O O O O O O O Si Si Si Si O Si O Si Hf O O O Hf Hf O O O O O O Hf Hf O O O O O O O O O O O O O O O Hf Hf O O Hf Hf O O Hf Hf O O O Hf O O Hf Hf Hf O Hf O O O O O Hf O O Hf Hf O Hf O O O O Hf Hf O O Hf Hf O Lu O O O Lu O Eu Lu Eu Eu Lu O O O Lu O O O O Eu O O O O O O Eu Lu Eu", "tags": "000100110111100000111011001101010000010101100100101111111100111110000000112212212121222121111221222222112111122221221122112121122211211112121112111111111111111111111111111111", "positions_angstrom": [[3.497, 2.172, 6.494], [4.709, 10.22, 8.821], [0.591, 2.062, 8.856], [7.423, 2.574, 9.529], [2.102, 1.363, 6.504], [1.678, 7.81, 5.396], [8.606, 6.934, 12.654], [3.821, 5.831, 10.615], [9.574, 1.588, 8.512], [8.418, 0.519, 10.801], [6.059, 3.403, 9.407], [9.657, 6.547, 16.22], [5.498, 3.826, 10.846], [1.025, 2.388, 5.839], [9.637, 4.157, 6.587], [4.038, 8.484, 6.048], [7.383, 0.137, 8.463], [5.687, 0.768, 6.654], [4.491, 8.58, 10.822], [4.186, 4.516, 11.517], [9.066, 7.836, 15.474], [10.448, 8.305, 9.129], [4.536, 10.2, 10.431], [8.697, 5.954, 17.393], [1.365, 6.654, 7.777], [8.922, 6.267, 8.208], [10.162, 6.306, 10.657], [2.265, 7.783, 10.063], [2.509, 8.99, 6.154], [5.804, 0.366, 11.196], [2.26, 10.498, 5.629], [-0.063, 10.393, 14.36], [4.19, 7.248, 8.425], [8.236, 1.189, 9.331], [9.948, 6.637, 5.861], [6.011, 10.142, 7.795], [7.526, 5.428, 6.167], [3.815, 7.31, 9.999], [5.747, 3.474, 6.569], [7.994, 7.662, 10.149], [4.978, 2.168, 7.109], [5.687, 8.057, 18.469], [7.715, 2.446, 18.369], [4.911, 2.234, 8.752], [9.001, 5.64, 6.716], [6.074, 6.747, 11.927], [5.216, 6.1, 6.529], [1.629, 1.094, 8.053], [10.19, 6.717, 12.234], [0.963, 3.523, 8.216], [7.421, 7.473, 11.656], [9.377, 7.128, 9.483], [9.913, 4.356, 13.914], [2.335, 1.752, 11.368], [4.927, 8.641, 17.13], [4.214, 4.916, 13.059], [3.936, 9.687, 13.58], [0.236, 8.181, 12.679], [6.573, 4.87, 8.622], [2.074, 9.091, 7.707], [0.287, 5.45, 13.025], [3.216, 0.562, 10.694], [0.999, 1.958, 10.428], [2.135, 1.304, 12.9], [7.253, 0.144, 11.892], [6.244, 4.941, 7.015], [4.938, 7.596, 7.057], [1.471, 7.997, 8.702], [6.199, 8.6, 7.329], [1.042, 6.544, 6.178], [1.518, 5.007, 5.894], [0.704, 3.779, 6.614], [2.234, 9.229, 21.245], [9.591, 2.516, 20.551], [5.707, 6.775, 23.614], [9.207, 4.252, 23.424], [5.675, 4.525, 21.327], [7.456, 5.66, 23.906], [7.452, 9.539, 25.36], [0.466, 8.006, 21.687], [5.707, 4.251, 23.423], [9.7, 8.032, 19.422], [2.206, 6.775, 23.616], [0.484, 5.128, 21.768], [3.956, 5.661, 23.906], [0.455, 0.412, 23.892], [7.46, 7.1, 25.426], [9.3, 5.394, 19.844], [9.206, 1.532, 23.606], [2.088, 9.791, 15.769], [7.433, 5.519, 21.818], [1.927, 2.613, 20.082], [3.896, 5.456, 21.856], [3.954, 9.54, 25.364], [3.956, 7.1, 25.43], [0.402, 0.702, 17.786], [5.703, 9.503, 23.411], [3.954, 4.286, 25.376], [9.206, 6.778, 23.604], [3.954, 1.844, 25.421], [9.206, 9.506, 23.409], [5.707, 8.25, 24.997], [3.802, 6.838, 19.243], [3.923, 8.128, 20.932], [2.206, 9.501, 23.41], [8.997, 4.219, 21.364], [0.419, 1.239, 19.704], [6.887, 3.758, 16.27], [7.174, 3.154, 21.107], [0.455, 5.66, 23.905], [9.206, 8.248, 24.992], [0.457, 4.286, 25.377], [0.456, 1.844, 25.423], [5.53, 5.713, 19.742], [2.206, 8.249, 24.997], [2.205, 1.527, 23.605], [7.579, 8.19, 20.972], [3.804, 1.466, 19.986], [9.206, 2.994, 25.004], [5.706, 2.993, 25.003], [2.499, 2.12, 15.776], [8.721, 3.711, 17.095], [7.455, 4.286, 25.379], [8.849, 2.213, 15.75], [2.204, 4.251, 23.421], [2.58, 7.394, 14.154], [1.891, 7.888, 19.559], [3.954, 0.411, 23.891], [0.451, 7.099, 25.427], [5.706, 1.528, 23.608], [7.685, 1.488, 20.137], [2.401, 4.184, 21.327], [7.456, 1.844, 25.425], [2.656, 6.734, 16.032], [0.521, 10.64, 21.564], [4.206, 3.074, 21.105], [2.194, 5.408, 19.778], [0.454, 9.539, 25.363], [0.441, 6.645, 20.216], [7.456, 0.414, 23.891], [3.78, 0.212, 21.717], [7.614, 0.233, 21.792], [9.255, 9.243, 21.206], [2.206, 2.993, 25.001], [5.766, 0.784, 19.746], [9.003, 9.115, 13.877], [5.142, 10.237, 16.889], [2.288, 4.916, 15.568], [5.37, 1.917, 15.131], [0.366, 1.49, 15.708], [9.708, 5.129, 15.376], [5.734, 9.385, 21.138], [7.287, 2.649, 14.404], [1.208, 9.175, 17.734], [2.624, 3.457, 13.978], [5.892, 2.076, 17.198], [0.428, 3.139, 14.171], [4.981, 7.761, 15.744], [3.558, 5.728, 17.599], [3.884, 0.46, 15.268], [3.373, 8.26, 17.628], [3.043, 3.272, 11.445], [7.362, 9.032, 12.266], [0.707, 6.993, 16.717], [4.676, 7.611, 13.502], [7.575, 0.751, 13.323], [8.487, 3.982, 13.338], [0.174, 3.331, 17.523], [4.107, 2.399, 18.242], [9.134, 10.613, 19.707], [2.263, 10.524, 19.588], [2.363, 3.719, 17.524], [1.772, 9.426, 13.687], [7.595, 6.824, 19.214]]}, "run_times": ["melt and quench of 2 cells with the learned potential PET-MAD, 64 runs (174 atoms): 2,977 to 5,186 s each on 4 vCPUs (AMD EPYC, Intel Xeon).", "r²SCAN relaxation in VASP, 128 runs (174 atoms): 2,202 to 7,858 s each on 16 vCPUs (AMD EPYC, Intel Xeon).", "HSE06 single point in VASP, 4 runs (174 atoms): 1,638 to 2,605 s each on 16 vCPUs (AMD EPYC, Intel Xeon)."]}